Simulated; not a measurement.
{"formula": "Rh2TiIn", "space_group": "I4/mmm", "property": "optical response and colour of a metal", "method": {"name": "r²SCAN", "program": "dft", "known_error": "In our tests on 21 metals, its reflectance near 633 nm missed the measured one by 4 percentage points in the median, but by 19 to 28 in copper, TiN and AuAl₂, and in an earlier test by 38 in VN."}, "notes": ["The spectrum is that of independent particles, without local fields or spin–orbit coupling. The free electrons' damping isn't calculated, but taken as 0.1 eV. The transitions between bands are smeared by 0.1 eV, and their lifetimes, which would smooth peaks and dips, are left out.", "A reflectance is a flat surface's at normal incidence, and the colour is that of its mirror reflection in daylight. They and ε are means over polarisations. The film is free-standing and has that mean ε, and the sunlight is AM1.5G. The sphere is far smaller than the wavelength, and a value for a range is a mean over photon energy.", "The lowest plasmon is taken as the first energy at which ε₁ rises through zero with an ε₂ under 2, or under 5 if that zero is sharp. The strongest peak of energy loss can lie far higher. Over 8 eV ε₁ often grazes zero, so the plasmon can be many eV wide, and another zero could have counted. Its energy hasn't been tested against measurement."], "caution": "Some of these results are doubtful; see the notes after them.", "values": {"unscreened_plasma_energy_of_free_electrons_eV": 4.3, "least_unscreened_plasma_energy_over_polarisations_eV": 1.63, "polarisation_of_plasmon_and_onset": "along c", "lowest_plasmon_eV": 12.73, "interband_onset_eV": null, "reflectance_percent": {"450 nm": 56, "550 nm": 50, "633 nm": 52, "650 nm": 52}, "permittivity_at_633_nm": {"ε1": 10, "ε2": 25}, "interband_ε2": {"0.5 eV": 20, "0.75 eV": 17, "1 eV": 17, "1.25 eV": 18, "1.5 eV": 22, "2 eV": 25, "3 eV": 23, "5 eV": 8.1}, "colour_CIELAB": {"L*": 77, "a*": 3, "b*": -4, "C*": 5}, "sunlight_absorbed_by_an_opaque_piece_percent": 44, "daylight_through_a_10_nm_film_percent": 19, "width_of_hyperbolic_range_eV": 0.67, "absorption_of_a_small_sphere_in_water_um2_per_um3": {"400 to 700 nm": 9.0, "700 to 1350 nm": 4.9}, "mean_interband_ε2_from_800_to_2500_nm": 18}, "structure": {"cell": {"a": 4.232, "c": 6.911}, "sites": [["Rh", "4d", 0, 0.5, 0.25], ["Ti", "2a", 0, 0, 0], ["In", "2b", 0, 0, 0.5]], "relaxed_in": "r²SCAN", "starting_structure": "a calculated one from the Open Quantum Materials Database"}, "ground_state": {"method": "r²SCAN", "program": "dft", "energy_above_hull_meV_per_atom": 0, "magnetic_order": "none"}, "notes_on_the_results": {"notes": ["The free electrons' plasma energy is 4.30 eV (1.6 across c and 7.1 along c). The plasmon is given for light polarised along c, where the crystal conducts best. That polarisation's ε₁ first rises through zero at 1.52 eV, but with an ε₂ of 9.2 that is too damped to count as a plasmon. The lowest zero that is sharp, or has little loss, is the plasmon at 12.73 eV.", "Up to 8 eV, the mean ε₂ of the transitions between bands has local peaks of 25 at 1.8 eV and 27 at 2.7 eV. For light polarised along c, the ε₂ of the transitions between bands is already over 1 at 0.3 eV, the lowest energy that is looked at, so no onset is given. A clear window, in which it stays under 1 just above the plasmon, is looked for only where the plasmon lies under 5 eV.", "At 633 nm, by axis, ε is 10 + 30i across c and 9.3 + 15i along c. Depending on the polarisation, it reflects 56% across c and 43% along c, a contrast of 13 points.", "Between 0.5 and 5 eV, a small sphere of it in water absorbs with its most prominent peak at 1.44 eV, where its cross-section for each volume is 7.7 μm² per μm³ and ε is −2.8 + 8.6i for the polarisation that absorbs most. By 5 eV that cross-section has risen further, to 62. The sphere's plasmon needs ε₁ near −3.5 and a small ε₂.", "From 0.63 eV to 1.30 eV the crystal is hyperbolic: ε₁ is negative for one polarisation and positive for another, and in both larger in size than ε₂. The loss matters least at 1.08 eV, where ε is 26 + 23i across c and −23 + 10i along c. Its lower end is set by the positive ε₁, and just beyond it ε is 25 + 25i across c. Its upper end is set by the negative ε₁, and just beyond it ε is −8.5 + 8.6i along c.", "Its free electrons move almost only along one direction. Such a metal often opens a gap by a Peierls distortion, which needs a larger cell or less symmetry than the relaxation allows."]}, "run_times": {"this_property": ["r²SCAN single point with independent-particle optics (4 atoms, 10×10×10 k-mesh, 35 empty bands): 4.2 min on 4 vCPUs (AMD EPYC)."]}}